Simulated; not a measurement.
{"formula": "La2CoIr3P4", "space_group": "P-4m2", "property": "magnetocrystalline anisotropy and orbital moments", "method": {"name": "r²SCAN with spin–orbit coupling, in the projected form, by second variation, summed by tetrahedra", "program": "dft", "known_error": "On 20 ferromagnetic metals in our tests, given their measured structures and orders, it had the measured easy direction for 16 and the anisotropy constant within a factor of two for 10, but another order can reverse its sign. r²SCAN has no unique form for spins that can tilt. On 60 random magnets with small cells, in the DFT code but with smearing, older PAW data and coarser k-meshes, the spin–orbit part in its multicollinear form, which we trust less, differed from the projected form's by a median of 21%, and had the other sign for 6. In the projected form, second variation came within 10% of self-consistent runs for 56 of the 58 of those that had both."}, "notes": ["In the calculated order, spins are opposed in all of the Co–Co pairs at 4.22 Å and in none at 5.96 Å. The real crystal's pattern can be another.", "With so heavy an element, second variation can be a third off a self-consistent result.", "The anisotropy is for 0 K, and includes the dipolar energy. We haven't tested the orbital moments against measurements.", "The remaining notes are on the crystal's structure and ground state.", "r²SCAN puts the magnetic metals Cr, Fe and Co too low in energy beside many of their compounds, so one that has been made can seem unstable, most of all where that element is among its competing phases.", "r²SCAN can give a metal moments that are too large, or that the real one lacks, and can choose the wrong order."], "structure": {"cell": {"a": 4.217, "c": 9.464}, "sites": [["La", "2g", 0, 0.5, 0.2545], ["Co", "1a", 0, 0, 0], ["Ir", "1b", 0.5, 0.5, 0], ["Ir", "2g", 0, 0.5, 0.6116], ["P", "1c", 0.5, 0.5, 0.5], ["P", "1d", 0, 0, 0.5], ["P", "2g", 0, 0.5, 0.8728]], "relaxed_in": "r²SCAN", "starting_structure": "a calculated one from the Alexandria database"}, "values": {"anisotropy_constant_MJ_per_m3": 1.09, "anisotropy_energy_meV_per_magnetic_atom": 1.1, "easy_axis": "c", "direction_is_clear_of_the_k_point_error": true, "orbital_moments_μB": {"spins along c": {"Co": 0.047}, "spins along [110]": {"Co": 0.048}}}, "ground_state": {"method": "r²SCAN", "program": "dft", "energy_above_hull_meV_per_atom": 29, "magnetic_order": "antiferromagnetic"}, "notes_on_the_results": {"notes": ["Spin–orbit coupling is added to the collinear state by second variation. In r²SCAN the spin moments within atomic spheres are Co ±1.37 μB.", "The easy axis is c. Spins at right angles to it, along [110], cost 1.14 meV per magnetic atom more, so K = 1.09 MJ/m³, to within about 0.07 from the k-points and how they are summed.", "In meV per magnetic atom, the energy along [110] less that along c is made of +1.16 from spin–orbit coupling in second variation with smearing, −0.01 from removing the smearing and +0.00 from the dipolar fields between the atoms (without a sample's shape). Half the change in each element's spin–orbit energy is La +0.13, Co −0.05, Ir +0.75, P −0.01. That splits what two elements cause together equally between them, and would add up to the first part if second order were exact.", "Orbital moments are means over a site's atoms, projected on orthogonalised (Löwdin) atomic orbitals, in second variation, and positive where parallel to the atom's spin.", "The dipolar part is summed over the spin density of the run without spin–orbit coupling. It leaves out each atom's field on itself, taking an atom to be all the points that lie nearest to it.", "In its projected form, r²SCAN sees the spin density only along the direction that is being tested, so a tilt of the spins away from that direction has no exchange field.", "The finest k-mesh has 3,969 points. The directions' energies are summed on it by tetrahedra, which have no smearing but converge more slowly with the k-mesh. The density, the spin and orbital moments and the elements' shares have a Gaussian smearing of 0.1 eV. The PAW data and the cutoff, of 627 eV, are the defaults of the DFT code."]}, "run_times": {"this_property": ["r²SCAN single point (20 atoms, 147 k-points, spin-polarised): 2.6 min on 8 vCPUs (Intel Xeon).", "NumPy and SciPy, dipolar sum over the spin density: 20 s on 8 vCPUs (Intel Xeon).", "r²SCAN single point with force-theorem magnetic anisotropy, continued from the converged state, 2 runs (20 atoms, 147 k-points, spin-polarised): 11 min (1,176-point k-mesh for the non-self-consistent bands) and 22 min (3,969-point k-mesh for the non-self-consistent bands) on 8 vCPUs (Intel Xeon).", "Together these used 4.7 vCPU-hours."]}}